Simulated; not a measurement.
{"material": "amorphous SiO₂/largely crystalline HfO₂ with an oxide layer of 75% Sn and 25% La", "family": "dipole layers between amorphous silica and largely crystalline hafnia", "design": {"dopant": "Sn", "codopant": "La", "share": 25}, "added_cations_1e14_per_cm2": {"La": 1.81, "Sn": 5.44}, "method": "Learned potentials made this structure. NEP89 quenched the two films, and PET-MAD relaxed them, and then, with every mass set to 25 u, melted the middle of the stack at 5000 K, held it at 3200 K for 4.5 ps, cooled it to 1400 K in 9 ps and then to 100 K, and relaxed it. r²SCAN at 500 eV (PAW, Γ point, dipole correction) then relaxed it for up to 12 steps, towards 0.12 eV/Å. Atoms tagged 0 stayed where the potentials put them, and those tagged 2 moved as one body. The undoped stacks' and crystalline oxides' values were calculated beforehand in the DFT code, with the same PAW files. A threshold shift is the vacuum step of a blank, which is the same stack with a layer of HfO₂, less this stack's.", "check_against_measurements": "This method missed its check: for six elements, differences between mean shifts were 0.32 V off, where 0.25 was allowed and predicting no change gives 0.44. That supports a large change's direction, and not its size. The other quantities are unchecked. No measured shift was compared for Sn.", "limits": "There is no silicon channel, gate metal or fixed charge, and the layer was put at the interface by hand. The potentials have no explicit long-range electrostatics. PET-MAD's energies favour large dipoles more than r²SCAN's do, so it probably exaggerates differences between layers. The slab's free faces can set its gap. The melt's height is fixed by an assumed volume for each oxide, which the added thickness mostly repeats.", "note": "This is one small glass. Its step scatters from glass to glass by 0.6 to 1.2 V, depending on the layer, so only the mean of many is a prediction. A state's shares are as the DFT code divides it among the atoms, and another division would give other shares.", "zero_of_the_shifts": "The blank only adds HfO₂ to HfO₂, which should shift nothing, yet its vacuum step lies 0.26 ± 0.05 V from that of the stack with no layer, for an unknown cause. So the zero of these shifts is unsure by about that much, and those from the blank were mostly more negative than the measured ones. This layer's mean shift is negative from the blank and positive from the stack with no layer, so the calculation doesn't show which way it moves a threshold.", "threshold_shift_of_all_cells_V": {"mean": -0.218, "standard_error": 0.074, "cells": 124, "mean_from_the_stack_with_no_layer": 0.048}, "r2SCAN": {"vacuum_step_hafnia_less_silica_eV": -2.147, "slab_gap_eV": 3.285, "highest_filled_state_shares": {"O": 0.94, "Si": 0.0, "Hf": 0.03, "La": 0.02, "Sn": 0.01}, "lowest_empty_state_shares": {"O": 0.59, "Si": 0.03, "Hf": 0.03, "La": 0.02, "Sn": 0.33}, "threshold_shift_V": -0.238, "largest_force_left_eV_per_angstrom": 0.09, "dopants": {"La": {"effective_coordination_number": 5.31, "oxygen_bond_angstrom": 2.422, "share_of_its_oxygens_on_Si": 0.21, "share_of_its_oxygens_on_Hf": 0.71}, "Sn": {"effective_coordination_number": 4.46, "oxygen_bond_angstrom": 1.988, "share_of_its_oxygens_on_Si": 0.55, "share_of_its_oxygens_on_Hf": 0.27}}, "Si_O_Si_bridges": 41, "oxygens_on_one_Si": 14, "O_O_bonds": 0}, "structure_from_the_learned_potentials": {"cell_angstrom": [10.5, 10.5, 29.0], "elements": "O Si Si Si O O O Si O O O Si Si O Si O Si Si Si O Si O O Si O O O Si Si O O O O O Si O O Si O O Si O O O O Si O O Si O O O O Si O Si O O O Si Si O O Si O O O O O O O O Hf O O Hf O O O O Hf O O Hf Hf O Hf O O O Hf O Hf O O O O O Hf O Hf O O O Hf O O Hf O O Hf Hf O O Hf O O O O Hf Hf O O O O Hf O Hf O O Hf O O O Hf O O O Hf O Hf O O Hf La O O O Sn O O Sn O Sn O O O O O La Sn O Sn O O O Sn", "tags": "11100011111001000110111001011001110001011000001100101011000001110010000121212211121221122211111221212111221211112122221122111122221211222222112111111111111111111111111", "positions_angstrom": [[2.758, 3.659, 15.041], [4.072, 4.076, 11.313], [6.304, 7.502, 9.039], [1.159, 3.825, 5.826], [6.919, 7.622, 5.841], [6.469, 1.469, 6.063], [10.053, 4.278, 9.795], [9.391, 2.964, 10.512], [9.176, 0.487, 13.101], [7.875, 0.09, 10.835], [5.456, 8.69, 9.781], [8.874, 3.632, 6.151], [10.361, 4.846, 8.326], [3.875, 10.447, 11.134], [3.841, 4.795, 5.63], [1.033, 4.197, 7.412], [7.846, 0.888, 6.74], [7.27, 1.142, 9.768], [4.674, 10.116, 9.755], [4.77, 3.497, 5.23], [6.588, 5.945, 11.771], [10.131, 1.703, 9.838], [1.932, 7.736, 14.069], [8.081, 8.376, 6.725], [1.217, 0.791, 8.062], [0.192, 5.574, 13.606], [1.856, 8.238, 7.243], [6.078, 8.422, 13.72], [1.062, 0.991, 9.695], [8.982, 2.022, 6.444], [10.392, 9.069, 8.695], [5.244, 5.048, 11.862], [6.536, 7.07, 12.971], [7.891, 5.05, 11.95], [2.26, 1.358, 6.96], [3.602, 4.779, 7.229], [3.718, 9.927, 8.453], [8.285, 9.961, 12.246], [2.317, 4.683, 5.037], [7.803, 2.633, 10.174], [3.163, 1.331, 11.674], [7.567, 8.204, 8.285], [1.594, 2.268, 5.811], [10.159, 4.002, 5.2], [4.715, 6.122, 5.308], [6.066, 3.047, 6.114], [2.659, 4.658, 11.84], [5.665, 0.912, 9.666], [0.318, 7.854, 7.719], [0.245, 6.421, 8.492], [9.166, 8.605, 11.959], [8.157, 9.908, 6.184], [4.246, 2.554, 11.869], [4.162, 3.597, 8.171], [9.741, 3.047, 12.081], [3.453, 7.694, 14.731], [7.372, 3.883, 5.589], [3.384, 2.216, 7.772], [7.768, 0.681, 8.326], [3.17, 9.232, 7.077], [5.41, 7.195, 6.318], [4.102, 4.05, 9.696], [6.718, 6.563, 10.272], [7.474, 9.801, 16.087], [5.585, 6.609, 7.833], [2.811, 0.039, 6.183], [2.225, 1.882, 10.433], [9.612, 7.793, 6.598], [8.996, 4.578, 7.474], [4.389, 8.449, 6.386], [5.712, 3.369, 7.686], [4.473, 8.505, 13.712], [4.155, 10.429, 23.534], [1.803, 6.769, 18.272], [5.628, 10.43, 22.149], [3.107, 0.085, 19.749], [2.863, 8.687, 23.906], [8.148, 6.929, 21.955], [7.004, 6.869, 18.226], [6.109, 3.633, 15.745], [5.547, 5.312, 18.678], [8.151, 3.43, 21.956], [7.344, 8.709, 20.319], [4.155, 3.43, 23.537], [6.739, 5.183, 22.441], [4.465, 9.807, 18.544], [8.086, 4.092, 16.367], [5.622, 6.931, 22.147], [0.056, 1.679, 23.957], [0.056, 8.681, 23.96], [5.292, 8.217, 17.503], [9.911, 7.403, 19.084], [8.193, 3.32, 19.739], [1.305, 3.477, 18.36], [1.62, 5.174, 20.327], [2.902, 10.431, 21.948], [5.303, 8.679, 23.962], [2.009, 8.688, 20.192], [9.407, 3.43, 23.537], [0.684, 8.376, 16.496], [1.489, 5.184, 22.435], [4.143, 3.868, 17.828], [6.945, 9.698, 17.625], [6.939, 3.841, 18.179], [1.492, 1.682, 22.434], [0.371, 6.933, 22.144], [9.357, 4.986, 19.797], [6.742, 1.68, 22.442], [9.467, 1.702, 20.155], [6.924, 1.584, 20.083], [0.729, 8.756, 18.323], [8.159, 6.84, 19.816], [5.627, 3.431, 22.15], [6.901, 5.175, 20.342], [1.492, 8.682, 22.433], [0.376, 10.432, 22.144], [0.054, 5.181, 23.96], [5.301, 5.181, 23.963], [1.662, 1.731, 20.286], [0.357, 5.343, 18.524], [9.405, 6.931, 23.537], [8.153, 10.424, 21.956], [4.127, 5.031, 20.107], [4.126, 1.817, 19.555], [9.166, 2.767, 17.846], [8.137, 0.001, 19.824], [2.9, 3.432, 21.953], [9.41, 10.428, 23.536], [8.114, 5.183, 23.91], [8.116, 1.682, 23.912], [0.276, 1.638, 18.628], [2.86, 5.186, 23.906], [4.672, 7.27, 19.151], [5.121, 6.117, 16.829], [6.741, 8.68, 22.44], [2.896, 6.94, 21.951], [0.375, 3.433, 22.144], [2.864, 1.683, 23.906], [4.152, 6.932, 23.535], [5.304, 1.68, 23.963], [2.934, 6.776, 19.914], [8.971, 9.491, 15.557], [8.114, 8.68, 23.913], [2.938, 3.433, 19.674], [9.906, 7.21, 15.208], [0.652, 1.257, 15.785], [2.429, 1.091, 13.104], [7.415, 0.895, 15.74], [4.348, 4.59, 15.777], [1.122, 10.23, 10.709], [9.012, 2.99, 14.886], [1.894, 6.16, 12.775], [3.746, 8.27, 16.197], [9.084, 4.387, 13.346], [1.713, 0.126, 18.308], [9.692, 10.215, 18.572], [8.199, 5.44, 14.833], [9.675, 5.398, 16.928], [1.308, 7.141, 11.161], [5.434, 1.669, 17.5], [2.443, 1.723, 14.974], [6.496, 8.629, 15.37], [9.362, 1.01, 14.956], [3.708, 6.074, 14.453], [3.914, 1.127, 16.069], [6.895, 9.628, 13.036], [0.14, 8.577, 10.631]]}, "structure_after_r2SCAN": {"cell_angstrom": [10.5, 10.5, 29.0], "elements": "O Si Si Si O O O Si O O O Si Si O Si O Si Si Si O Si O O Si O O O Si Si O O O O O Si O O Si O O Si O O O O Si O O Si O O O O Si O Si O O O Si Si O O Si O O O O O O O O Hf O O Hf O O O O Hf O O Hf Hf O Hf O O O Hf O Hf O O O O O Hf O Hf O O O Hf O O Hf O O Hf Hf O O Hf O O O O Hf Hf O O O O Hf O Hf O O Hf O O O Hf O O O Hf O Hf O O Hf La O O O Sn O O Sn O Sn O O O O O La Sn O Sn O O O Sn", "tags": "11100011111001000110111001011001110001011000001100101011000001110010000121212211121221122211111221212111221211112122221122111122221211222222112111111111111111111111111", "positions_angstrom": [[2.592, 3.574, 14.848], [4.104, 3.992, 11.314], [6.294, 7.504, 9.023], [1.159, 3.825, 5.826], [6.919, 7.622, 5.841], [6.469, 1.469, 6.063], [10.066, 4.232, 9.776], [9.387, 2.906, 10.445], [9.198, 0.373, 13.019], [7.866, 0.019, 10.777], [5.463, 8.687, 9.78], [8.874, 3.632, 6.151], [10.361, 4.846, 8.326], [3.838, 10.401, 11.12], [3.841, 4.795, 5.63], [1.033, 4.197, 7.412], [7.846, 0.888, 6.74], [7.251, 1.113, 9.76], [4.664, 10.101, 9.754], [4.77, 3.497, 5.23], [6.621, 5.851, 11.693], [10.088, 1.636, 9.768], [1.877, 7.806, 13.823], [8.081, 8.376, 6.725], [1.217, 0.791, 8.062], [0.181, 5.482, 13.5], [1.856, 8.238, 7.243], [6.05, 8.324, 13.598], [1.034, 0.957, 9.677], [8.982, 2.022, 6.444], [10.392, 9.069, 8.695], [5.344, 4.874, 11.875], [6.537, 6.964, 12.906], [8.008, 5.068, 11.761], [2.26, 1.358, 6.96], [3.602, 4.779, 7.229], [3.718, 9.927, 8.453], [8.281, 9.87, 12.166], [2.317, 4.683, 5.037], [7.786, 2.597, 10.182], [3.098, 1.271, 11.64], [7.567, 8.204, 8.285], [1.594, 2.268, 5.811], [10.159, 4.002, 5.2], [4.715, 6.122, 5.308], [6.066, 3.047, 6.114], [2.707, 4.632, 11.788], [5.646, 0.902, 9.683], [0.318, 7.854, 7.719], [0.245, 6.421, 8.492], [9.154, 8.505, 11.9], [8.157, 9.908, 6.184], [4.189, 2.474, 11.897], [4.162, 3.597, 8.171], [9.784, 2.934, 12.005], [3.349, 7.686, 14.537], [7.372, 3.883, 5.589], [3.384, 2.216, 7.772], [7.768, 0.681, 8.326], [3.17, 9.232, 7.077], [5.41, 7.195, 6.318], [4.14, 3.998, 9.705], [6.654, 6.518, 10.228], [7.386, 9.715, 15.948], [5.585, 6.609, 7.833], [2.811, 0.039, 6.183], [2.191, 1.859, 10.403], [9.612, 7.793, 6.598], [8.996, 4.578, 7.474], [4.389, 8.449, 6.386], [5.712, 3.369, 7.686], [4.455, 8.432, 13.558], [4.024, 10.192, 23.209], [1.72, 6.522, 17.947], [5.497, 10.193, 21.824], [2.986, -0.12, 19.452], [2.732, 8.449, 23.581], [8.017, 6.691, 21.63], [6.916, 6.67, 17.915], [5.955, 3.524, 15.449], [5.416, 5.118, 18.411], [8.02, 3.192, 21.631], [7.232, 8.466, 20.007], [4.025, 3.192, 23.212], [6.609, 4.945, 22.116], [4.409, 9.617, 18.335], [7.934, 3.963, 16.124], [5.492, 6.693, 21.822], [-0.074, 1.442, 23.632], [-0.075, 8.443, 23.635], [5.222, 8.053, 17.297], [9.832, 7.162, 18.811], [8.089, 3.076, 19.427], [1.171, 3.256, 18.032], [1.485, 4.952, 20.005], [2.771, 10.193, 21.624], [5.172, 8.441, 23.637], [1.896, 8.46, 19.873], [9.276, 3.192, 23.212], [0.545, 8.085, 16.216], [1.358, 4.947, 22.11], [4.012, 3.705, 17.551], [6.899, 9.603, 17.494], [6.799, 3.635, 17.9], [1.362, 1.444, 22.109], [0.241, 6.696, 21.819], [9.237, 4.743, 19.469], [6.612, 1.442, 22.117], [9.348, 1.478, 19.792], [6.8, 1.365, 19.771], [0.636, 8.524, 18.032], [8.066, 6.607, 19.512], [5.496, 3.193, 21.825], [6.778, 4.969, 20.027], [1.361, 8.445, 22.108], [0.246, 10.194, 21.818], [-0.077, 4.944, 23.635], [5.17, 4.944, 23.638], [1.527, 1.505, 19.953], [0.242, 5.132, 18.202], [9.274, 6.693, 23.212], [8.023, 10.186, 21.632], [3.996, 4.816, 19.83], [3.987, 1.624, 19.27], [8.997, 2.514, 17.497], [7.999, -0.238, 19.475], [2.769, 3.195, 21.628], [9.279, 10.19, 23.211], [7.983, 4.945, 23.586], [7.986, 1.445, 23.587], [0.172, 1.399, 18.256], [2.729, 4.949, 23.581], [4.571, 7.058, 18.9], [4.988, 5.978, 16.571], [6.61, 8.443, 22.115], [2.765, 6.702, 21.626], [0.244, 3.195, 21.82], [2.733, 1.446, 23.58], [4.021, 6.694, 23.21], [5.173, 1.442, 23.638], [2.815, 6.551, 19.604], [8.898, 9.452, 15.46], [7.983, 8.442, 23.588], [2.794, 3.226, 19.364], [9.656, 7.14, 14.913], [0.51, 1.195, 15.748], [2.29, 0.993, 13.024], [7.251, 0.788, 15.554], [4.212, 4.482, 15.511], [1.103, 10.206, 10.709], [8.909, 2.884, 14.678], [1.882, 6.102, 12.699], [3.662, 8.196, 16.019], [9.088, 4.298, 13.184], [1.625, -0.119, 17.986], [9.611, 9.953, 18.296], [8.06, 5.302, 14.585], [9.502, 5.235, 16.668], [1.3, 7.053, 11.071], [5.337, 1.546, 17.267], [2.294, 1.636, 14.866], [6.452, 8.5, 15.256], [9.242, 0.944, 14.858], [3.514, 6.033, 14.252], [3.748, 0.969, 15.905], [6.897, 9.531, 12.964], [0.168, 8.53, 10.606]]}, "run_times": ["melt and quench of 2 cells with the learned potential PET-MAD, 64 runs (167 atoms): 2,199 to 6,487 s each on 4 vCPUs (AMD EPYC, Intel Xeon).", "r²SCAN relaxation, 127 runs (167 atoms): 126 to 1,233 s each on 16 vCPUs (AMD EPYC, Intel Xeon).", "HSE06 single point, 4 runs (167 atoms): 661 to 1,401 s each on 16 vCPUs (AMD EPYC, Intel Xeon)."]}